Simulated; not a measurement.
{"formula": "CdZnGe2P4", "space_group": "I-4", "property": "band gap under pressure", "method": {"name": "r²SCAN, from cells of slightly less and more volume with the shape and atoms relaxed, at 0 K", "program": "dft", "known_error": "In our tests of r²SCAN on nine mostly stiff crystals without moments, the gap's dE/d ln V was on average 1.0 eV from the measured one and its dE/dP 7 meV per GPa, though a soft crystal's error per GPa can be many times that."}, "notes": ["The remaining notes are on the crystal's structure and ground state.", "The gap in r²SCAN is typically 20 to 30% too narrow, by our tests."], "values": {"gap_slope_with_pressure_meV_per_GPa": 33.0, "gap_slope_with_log_volume_eV": -2.6, "least_direct_gap_slope_with_log_volume_eV": -5.62, "hydrostatic_bulk_modulus_GPa": 78.7}, "structure": {"cell": {"a": 5.594, "c": 10.817}, "sites": [["Cd", "2a", 0, 0, 0], ["Zn", "2c", 0, 0.5, 0.25], ["Ge", "2b", 0, 0, 0.5], ["Ge", "2d", 0, 0.5, 0.75], ["P", "8g", 0.2311, 0.2379, 0.6302]], "relaxed_in": "r²SCAN", "starting_structure": "a calculated one from the Open Quantum Materials Database"}, "ground_state": {"method": "r²SCAN", "program": "dft", "energy_above_hull_meV_per_atom": 12, "band_gap_eV": 1.36, "magnetic_order": "none"}, "notes_on_the_results": {"notes": ["With 2% less and more volume (steps of 0.02 in ln V), and the shape and atoms relaxed, the pressure changes by +1.65 and −1.50 GPa, which is a bulk modulus of 78.7 GPa. Each 1% of volume changes a by 0.34% and c by 0.33%.", "The r²SCAN gap changes by +52 meV when squeezed and by −52 meV when stretched, so dE/d ln V is −2.60 eV and dE/dP is 33.0 meV per GPa.", "The least direct gap changes by +109 meV when squeezed and by −116 meV when stretched, so its dE/d ln V is −5.62 eV and its dE/dP is 71.4 meV per GPa."]}, "run_times": {"this_property": ["r²SCAN relaxation in a fixed cell, 5 runs (8 atoms, 245 k-points): from 7 s (1 step) to 11 s (3 steps) on 16 vCPUs (AMD EPYC), summing to 50 s.", "r²SCAN single point with band energies, 3 runs (8 atoms, 4×4×4 k-mesh): from 9 s (bands at 24 k-points) to 12 s (bands at 44 k-points) on 4 vCPUs (AMD EPYC), summing to 31 s.", "Together these used 15 vCPU-minutes."]}}